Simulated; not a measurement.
{"formula": "Ca2SiO4", "space_group": "Pnma", "property": "band gap under pressure", "method": {"name": "r²SCAN, from cells of slightly less and more volume with the shape and atoms relaxed, at 0 K", "program": "dft", "known_error": "In our tests of r²SCAN on nine mostly stiff crystals without moments, the gap's dE/d ln V was on average 1.0 eV from the measured one and its dE/dP 7 meV per GPa, though a soft crystal's error per GPa can be many times that."}, "notes": ["The remaining notes are on the crystal's structure and ground state.", "The gap in r²SCAN is typically 20 to 30% too narrow, by our tests."], "values": {"gap_slope_with_pressure_meV_per_GPa": 38.8, "gap_slope_with_log_volume_eV": -3.78, "least_direct_gap_slope_with_log_volume_eV": -3.87, "hydrostatic_bulk_modulus_GPa": 97.5}, "measured": ["Measured on Ca2SiO4 (P21/c): bulk modulus 103 GPa (powder)."], "structure": {"cell": {"a": 11.208, "b": 6.747, "c": 5.075}, "sites": [["Ca", "4a", 0, 0, 0], ["Ca", "4c", 0.2193, 0.25, 0.4904], ["Si", "4c", 0.4036, 0.25, 0.9272], ["O", "4c", 0.0391, 0.25, 0.7027], ["O", "4c", 0.4073, 0.25, 0.2475], ["O", "8d", 0.1623, 0.5555, 0.297]], "relaxed_in": "r²SCAN", "starting_structure": "a measured one from the Crystallography Open Database"}, "ground_state": {"method": "r²SCAN", "program": "dft", "energy_above_hull_meV_per_atom": 0, "band_gap_eV": 4.8, "magnetic_order": "none"}, "notes_on_the_results": {"notes": ["With 2% less and more volume (steps of 0.02 in ln V), and the shape and atoms relaxed, the pressure changes by +2.04 and −1.86 GPa, which is a bulk modulus of 97.5 GPa. Each 1% of volume changes a by 0.46%, b by 0.31% and c by 0.23%.", "The r²SCAN gap changes by +76 meV when squeezed and by −75 meV when stretched, so dE/d ln V is −3.78 eV and dE/dP is 38.8 meV per GPa.", "The least direct gap changes by +78 meV when squeezed and by −77 meV when stretched, so its dE/d ln V is −3.87 eV and its dE/dP is 39.7 meV per GPa."]}, "run_times": {"this_property": ["r²SCAN relaxation in a fixed cell, 6 runs (28 atoms, 108 k-points): from 16 s (3 steps) to 68 s (6 steps) on 16 vCPUs, summing to 3.6 min.", "r²SCAN single point with band energies, 3 runs (28 atoms, 24 k-points, bands at 30 k-points): 6 to 14 s each on 16 vCPUs, summing to 34 s.", "Together these used 66 vCPU-minutes."]}}